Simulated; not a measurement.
{"formula": "Ba3Ta4O12", "space_group": "Im-3m", "property": "vacancy", "of": {"defect": "Ta vacancy", "charge": 0}, "method": {"name": "r²SCAN supercell, relaxed in a fixed cell", "program": "dft", "known_error": "In 25 pure metals the vacancy's energy was 0.3 eV from the measured one on average and up to 1.1 eV off; no alloy or metallic compound was checked, and of magnetic compounds only two oxides, whose O vacancies were 0.3 and 0.9 eV too high."}, "notes": ["It is in a supercell of 76 atoms that repeats every 11.4 Å.", "The values leave out spin–orbit coupling."], "caution": "Some of these results are doubtful; see the notes after them.", "values": {"formation_energy_with_its_atom_put_in_its_element_eV": 2.26, "the_same_with_no_atom_moved_eV": 8.56, "element_as": "bcc Ta (space group Im-3m)", "change_of_net_moment_muB": 0.0}, "structure": {"cell": {"a": 8.09}, "sites": [["Ba", "6b", 0, 0.5, 0.5], ["Ta", "8c", 0.25, 0.25, 0.25], ["O", "24h", 0, 0.2538, 0.2538]], "relaxed_in": "r²SCAN", "starting_structure": "a calculated one from the Alexandria database"}, "ground_state": {"method": "r²SCAN", "program": "dft", "energy_above_hull_meV_per_atom": 26, "magnetic_order": "none"}, "notes_on_the_results": {"notes": ["Relaxing moves the nearest atoms: 6 O by 0.20 Å outwards.", "A learned potential (PET-OMat) gave DFT its first guess, and found no other low minimum by pushing the atoms around this vacancy.", "The crystal lies above a mixture that has elemental Ta, so Ta's chemical potential in it may be above the element's, which would raise the energy by as much."]}, "run_times": {"this_property": ["The learned potential PET-OMat, relaxations of a supercell with a vacancy (75 atoms, 1 defect position): 85 s on 16 vCPUs (AMD EPYC).", "r²SCAN relaxation in a fixed cell, 2 runs (16 k-points): 22 s (75 atoms, 6 steps) and 24 s (76 atoms, 5 steps) on 16 vCPUs (AMD EPYC).", "r²SCAN single point, 4 runs (75 atoms): from 17 s (16 k-points) to 37 s (5×5×5 k-mesh) on 16 vCPUs (AMD EPYC), summing to 1.8 min.", "r²SCAN single point, 2 runs (19 atoms): 7 s (4×4×4 k-mesh) and 12 s (500 k-points) on 4 vCPUs.", "Together these used 64 vCPU-minutes.", "Its runs, timed or not, include those on the perfect crystal, but not any shared ones behind its element's energy."]}}